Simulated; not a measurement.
{"formula": "Y4ScZn", "space_group": "P4/mmm", "property": "altermagnetism and spin splitting", "method": {"name": "r²SCAN", "program": "dft", "known_error": "Its classing of a given order agreed with a second analysis for all 137 antiferromagnets in our tests, so it is as sure as the calculated order and structure."}, "notes": ["The remaining notes are on the crystal's structure and ground state.", "r²SCAN can give a metal moments that are too large, or that the real one lacks, and can choose the wrong order."], "structure": {"cell": {"a": 3.601, "c": 13.18}, "sites": [["Y", "2g", 0, 0, 0.3656], ["Y", "2h", 0.5, 0.5, 0.1745], ["Sc", "1a", 0, 0, 0], ["Zn", "1d", 0.5, 0.5, 0.5]], "relaxed_in": "r²SCAN", "starting_structure": "a calculated one from the Alexandria database"}, "values": {"is_altermagnet": false, "largest_spin_moment_within_a_sphere_μB": 0.71}, "ground_state": {"method": "r²SCAN", "program": "dft", "energy_above_hull_meV_per_atom": 63, "magnetic_order": "antiferromagnetic"}, "notes_on_the_results": {"notes": ["In the calculated order, spins are parallel out to 12.98 Å, and opposed in all of the Sc–Sc pairs at 13.18 Å and in all at 13.66 Å. The real crystal's pattern can be another.", "It isn't an altermagnet, since a translation takes one spin's atoms to the other's, which makes the two spins' bands the same at every k-point. None of the orders that were searched is one."]}}